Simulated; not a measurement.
{"formula": "La6Sb3Te2Se", "space_group": "C2/m", "property": "Mössbauer parameters", "of": {"nucleus": "121Sb"}, "method": {"name": "r²SCAN+rVV10", "program": "dft", "known_error": "In our tests its isomer shifts missed 16 measured ones by 0.5 mm/s on average, and its quadrupole couplings missed 83 measured ones of various elements, three of them Sb's, by 10% in the median."}, "notes": ["The parameters are for atoms at rest. Velocities are for the γ ray of 37.13 keV. The coupling is eQVzz, for the ground level's tabulated quadrupole moment Q of −543 mb (Stone, IAEA, INDC(NDS)-0833, 2021). A site's number counts its element's sites in the structure's order.", "The isomer shift is against InSb, from the density at the nucleus by a straight line that is fitted to the measured shifts of 16 sites. In our tests that line put InSb itself at +0.47 mm/s, and not at zero. How well it ranks similar crystals hasn't been tested.", "Spin–orbit coupling is left out, which can move the gradients at and beside Sb and Te. In our tests it moved some heavy elements' by next to nothing, and Bi's in Bi₂Se₃ by over half."], "caution": "Some of these results are doubtful; see the notes after them.", "structure": {"cell": {"a": 19.81, "b": 4.561, "c": 9.09, "beta": 102.96}, "sites": [["La", "4i", 0.1629, 0, 0.5766], ["La", "4i", 0.1646, 0, 0.0882], ["La", "4i", 0.4972, 0, 0.7422], ["Sb", "2a", 0, 0, 0], ["Sb", "4i", 0.3311, 0, 0.665], ["Te", "4i", 0.3341, 0, 0.1668], ["Se", "2c", 0, 0, 0.5]], "relaxed_in": "r²SCAN+rVV10", "starting_structure": "a calculated one from the Alexandria database"}, "values": {"sites": {"Sb1": {"isomer_shift_mm_per_s": 1.21, "quadrupole_coupling_mm_per_s": 1.36, "Vzz_1e21_V_per_m2": -3.1, "asymmetry": 0.58, "Vzz_axis": "towards a neighbouring La"}, "Sb2": {"isomer_shift_mm_per_s": 1.19, "quadrupole_coupling_mm_per_s": -0.86, "Vzz_1e21_V_per_m2": 1.96, "asymmetry": 0.48, "Vzz_axis": "at 67° to its shortest bond (to La)"}}, "mean_isomer_shift_mm_per_s": 1.19}, "ground_state": {"method": "r²SCAN+rVV10", "program": "dft", "energy_above_hull_meV_per_atom": 14, "magnetic_order": "none"}, "notes_on_the_results": {"notes": ["At Sb2, a coarser mesh of k-points changes the quadrupole coupling by 0.06 mm/s.", "By Löwdin's projections, Sb1's valence shell holds 1.53 s and 3.90 p electrons, of which the p orbital along the axis of Vzz holds 1.30 electrons, and the two across it 1.30 each on average; Sb2's valence shell holds 1.52 s and 3.88 p electrons, of which the p orbital along the axis of Vzz holds 1.29 electrons, and the two across it 1.29 each on average. These counts move charge from anions to cations, so they compare only between sites with like neighbours, and to about 0.03 electron. In our tests an imbalance of under 0.2 electron followed the gradient poorly. In a few test crystals an s electron was worth about −19 mm/s of shift, and a p electron +1."]}, "run_times": {"this_property": ["r²SCAN+rVV10 single point with electric field gradients, 2 runs (12 atoms): 23 s (240 k-points) and 47 s (576 k-points) on 16 vCPUs (AMD EPYC).", "r²SCAN+rVV10 single point (12 atoms, 240 k-points): 38 s on 16 vCPUs (AMD EPYC).", "Together these used 29 vCPU-minutes."]}}